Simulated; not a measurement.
{"formula": "MoP", "space_group": "P-6m2", "property": "thermal expansion", "method": {"name": "the quasi-harmonic approximation to first order (Grüneisen's relation), by finite displacements in r²SCAN", "program": "The DFT code for the forces and stresses, with our own scripts for the phonons and their sums", "known_error": "In our test of r²SCAN on 24 metals, mostly elements, the mean coefficient near 300 K was typically 10% from the measured one, and nine in ten were within 27%, while along an axis r²SCAN and PBEsol differed by up to 7 × 10⁻⁶/K in seven metals, and by 17 in a layered one."}, "notes": ["The phonons are frozen waves at 4 special wavevectors, in supercells of up to 8 atoms, with the crystal pulled and pushed by up to 0.8%.", "The modes and the stiffness are kept as at 0 K, so above 300 K a real crystal's coefficient usually rises further than these do.", "The full quasi-harmonic approximation, which lets the crystal soften as it swells, is no surer than the first order. Here it takes each frequency as a straight line in the strain, which raised its value by 1 to 8% in our test on seven cubic crystals.", "In our test, a finer set of wavevectors typically moved the Grüneisen parameter of a group of modes by under 0.1, but by up to 0.4, and its mean frequency by up to 6%.", "In a metal the axes are much less sure than their mean.", "Left out are defects, melting and other changes of phase, and any anharmonicity beyond the modes' shift with strain.", "The electrons are smeared by 0.25 eV, which weakens any anomaly that comes from the Fermi surface.", "A mean coefficient is over the directions, and at one temperature unless a range is named. The bulk moduli are Reuss's bound. Those at 0 and 300 K are the static lattice's at those temperatures' volumes, so they have only the softening that comes from swelling. The modes are grouped by frequency, and their Grüneisen parameters are weighted by heat capacity. Those, the thermal pressures and any compliances are at the volume of 0 K with zero-point motion, and the mean coefficient is the thermal pressure over three times the modulus there."], "values": {"mean_linear_expansion_at_300_K_1e-6_per_K": 5.5, "expansion_by_axis_at_300_K_1e-6_per_K": {"a": 5.5, "b": 5.5, "c": 5.5}, "thermal_pressure_by_axis_at_300_K_MPa_per_K": {"a": 3.5, "b": 3.5, "c": 4.4}, "compliances_at_0_K_per_TPa": {"S11 + S12": 2.57, "S13": -0.76, "S33": 2.43}, "mean_linear_expansion_by_temperature_1e-6_per_K": {"100 K": 2.0, "200 K": 4.5, "300 K": 5.5, "400 K": 6.0, "500 K": 6.2, "700 K": 6.5, "1000 K": 6.7, "1300 K": 6.8}, "mean_linear_expansion_from_300_to_1000_K_1e-6_per_K": 6.3, "fully_quasi_harmonic_expansion_at_300_K_1e-6_per_K": 5.6, "electrons_part_of_expansion_1e-6_per_K": 0.1, "mean_gruneisen_parameter_at_300_K": 1.49, "mean_frequency_by_half_of_the_modes_cm-1": {"lower": 197, "upper": 378}, "gruneisen_parameter_by_half_of_the_modes": {"lower": 1.4, "upper": 1.6}, "part_of_mean_expansion_by_half_of_the_modes_1e-6_per_K": {"lower": 2.7, "upper": 2.7}, "thermal_pressure_at_300_K_MPa_per_K": 3.7, "zero_point_swelling_percent_of_volume": 0.41, "volume_at_300_K_Å3_per_atom": 14.52, "density_at_300_K_g_per_cm3": 7.26, "static_bulk_modulus_GPa": 225, "bulk_modulus_at_0_K_GPa": 221, "bulk_modulus_at_300_K_GPa": 219, "heat_capacity_at_constant_pressure_at_300_K_J_per_K_mol_atoms": 21.5, "specific_heat_at_300_K_J_per_g_K": 0.339, "electrons_part_of_heat_capacity_J_per_K_mol_atoms": 0.3}, "measured": ["The measured bulk modulus is 213 GPa, at room temperature, by x-ray diffraction under pressure, on a powder (Chi et al., arXiv:1710.00472, 2017).", "Measured: bulk modulus 213 GPa (WC-type hexagonal, powder, 300 K, high-pressure synchrotron XRD).", "Measured: density 7.34 g/cm³.", "Measured: density 7.34 g/cm³ (hexagonal, 298 K).", "Measured: volume 14.35 Å³/atom (diffraction)."], "structure": {"cell": {"a": 3.235, "c": 3.182}, "sites": [["Mo", "1a", 0, 0, 0], ["P", "1d", "1/3", "2/3", 0.5]], "relaxed_in": "r²SCAN", "starting_structure": "a measured one from the Crystallography Open Database"}, "ground_state": {"method": "r²SCAN", "program": "dft", "energy_above_hull_meV_per_atom": 0, "magnetic_order": "none"}, "notes_on_the_results": {"notes": ["The wavevectors were chosen by the learned potentials PET-OMAD and PET-MAD, which give 6.4 and 4.8 × 10⁻⁶/K for the mean coefficient, on structures that the potentials relaxed and DFT didn't. In our tests such a set typically missed a denser one's mean coefficient by 1%, and one time in ten by 4%, and an axis by three times as much.", "No mode at these wavevectors has a negative Grüneisen parameter.", "In DFT the crystal passes our test of stability at the wavevectors that give these numbers, near the volume that zero-point motion gives it. It is stable throughout the zone in the learned potentials PET-OMAD, PET-MAD and PET-OMat, on structures that the potentials relaxed and DFT didn't.", "A separate calculation of its harmonic spectrum, by frozen waves, found no imaginary mode at its own wavevectors."]}, "run_times": {"this_property": ["The learned potential PET-OMAD, relaxation, and quasi-harmonic phonons in supercells (2-atom unit cell): 25 s on 4 vCPUs (Intel Xeon).", "The learned potential PET-MAD, relaxation, and quasi-harmonic phonons in supercells (2-atom unit cell): 33 s on 4 vCPUs (Intel Xeon).", "The learned potential PET-OMat, relaxation, and quasi-harmonic phonons in supercells (2-atom unit cell): 23 s on 4 vCPUs (Intel Xeon).", "r²SCAN single point, 50 runs: from 5 s (2 atoms, 21×21×21 k-mesh) to 54 s (8 atoms, 270 k-points) on 4 vCPUs, summing to 22 min.", "Together these used 92 vCPU-minutes."]}}